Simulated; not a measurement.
{"formula": "KUSe3S", "space_group": "P2_1/m", "property": "relaxed structure and formation energy", "method": {"name": "r²SCAN+rVV10", "program": "dft", "known_error": "On compounds of Pa to Cm in our tests, with or without rVV10, it missed over 50 measured formation enthalpies by 0.07 to 0.08 eV per atom and 147 volumes by 2.2% on average. Its competing phases and elements may have used any of our builds. Put on one zero, their energies agreed within 0.13 meV per atom in nine of ten, but about one magnetic run in fifty ended in another state."}, "notes": ["A learned potential took the relaxation's first steps, and DFT finished it. No distortion of lower symmetry was looked for, except any that an order of spins or orbitals brings, so the crystal may be unstable against one.", "The values with spin–orbit coupling rest on a further run, with no atom moved and the spins started along c. All the others leave it out. With Pa to Cm we haven't tested the coupling's effect on the formation energy against measurement, and it can differ much between functionals and between programs.", "The hull is built from a list of measured and predicted phases of these elements, in the same method. Most of those were relaxed by a learned potential and then loosely by DFT, which in a few left the potential's cell as it was.", "In our tests the cohesive energies of Th to Cm missed by up to 1 eV per atom.", "A label such as Se1 counts that element's sites, in the structure's order.", "The formation energy is relative to bcc K, α-U, trigonal Se and orthorhombic S₈.", "Our list of phases has no other structure of this formula, so none was compared.", "A partly filled 5f shell has several states in r²SCAN, and a calculation can end in one that is up to 0.1 eV per atom above the lowest, with another gap and another ranking of the magnetic orders.", "The moments on uranium are the spins alone, without the orbital moment, which opposes the spin and is usually as large or larger. The real moments on uranium, and their order, may be quite different, or they may vanish.", "Uranium has no stable isotope, so this crystal is radioactive.", "Its gap is called direct or indirect in the zone of the magnetic cell, which is twice as large as the crystal's primitive cell and folds its bands. r²SCAN puts the filled 5f levels of uranium too high and the empty ones too low, so the real gap may be much wider than r²SCAN's.", "With spin–orbit coupling a gap in r²SCAN+rVV10 is usually too narrow, so it needn't be nearer the real one than the gap without.", "r²SCAN+rVV10 can choose the wrong magnetic order, or give one to a crystal that really has none."], "caution": "Some of these results are doubtful; see the notes after them.", "values": {"formation_energy_eV_per_atom": -1.192, "energy_above_hull_meV_per_atom": 77, "cohesive_energy_eV_per_atom": 4.21, "band_gap_eV": 0.89, "gap_is_direct": true, "least_direct_gap_eV": 0.89, "density_g_per_cm3": 5.58, "volume_Å3_per_atom": 27.07, "magnetic_order": "antiferromagnetic", "kind_of_order_is_decided_in_this_method": true, "net_moment_μB_per_formula_unit": 0.0, "formation_energy_with_spin_orbit_eV_per_atom": -1.203, "band_gap_with_spin_orbit_eV": 0.67, "dimensions_of_bonding": 3, "is_polar": false, "nearest_neighbours_Å": {"Se–S": 2.23, "U–Se": 2.61, "K–Se": 3.27}, "neighbours": {"K": "8 Se (7 at 3.27 to 3.47 and 1 at 3.95 Å) and 2 S at 3.57 Å", "U": "6 Se at 2.61 to 3.03 Å and 2 S at 2.75 Å", "Se1": "1 S at 2.23 Å, 2 U at 3.03 Å and 3 K (2 at 3.47 and 1 at 3.95 Å)", "Se2": "3 U (2 at 2.86 and 1 at 2.93 Å) and 2 K at 3.46 Å", "Se3": "1 U at 2.61 Å and 3 K at 3.27 Å", "S": "1 Se at 2.23 Å, 2 U at 2.75 Å and 2 K at 3.57 Å"}, "lowest_mixture_of_other_formulas": [{"formula": "USe2S", "space_group": "P2_1/m", "share_of_atoms": 0.5, "formation_energy_eV_per_atom": -1.308, "structure_is_by_analogy": true}, {"formula": "K3USe4", "space_group": "P2/c", "share_of_atoms": 0.222, "formation_energy_eV_per_atom": -1.505, "structure_is_from": "Alexandria"}, {"formula": "K2Se5", "space_group": "C2/m", "share_of_atoms": 0.194, "formation_energy_eV_per_atom": -0.697, "structure_is_from": "Alexandria"}, {"formula": "K2US3", "space_group": "C2/m", "share_of_atoms": 0.083, "formation_energy_eV_per_atom": -1.746, "structure_is_by_analogy": true}], "energy_above_that_mixture_meV_per_atom": 77}, "structure": {"cell": {"a": 8.361, "b": 4.035, "c": 10.166, "beta": 108.66}, "sites": [["K", "2e", 0.2384, 0.25, 0.3019], ["U", "2e", 0.6846, 0.25, 0.1849], ["Se", "2e", 0.0905, 0.25, 0.8921], ["Se", "2e", 0.5708, 0.25, 0.8806], ["Se", "2e", 0.6509, 0.25, 0.4312], ["S", "2e", 0.1043, 0.25, 0.677]], "relaxed_in": "r²SCAN+rVV10", "before_relaxation": {"source": "a calculated one from the Alexandria database", "space_group": "P2_1/m", "cell": {"a": 8.553, "b": 4.048, "c": 10.605, "beta": 109.8}, "sites": [["K", "2e", 0.2474, 0.25, 0.3119], ["U", "2e", 0.6813, 0.25, 0.1815], ["Se", "2e", 0.0991, 0.25, 0.8927], ["Se", "2e", 0.5667, 0.25, 0.8833], ["Se", "2e", 0.657, 0.25, 0.4218], ["S", "2e", 0.1164, 0.25, 0.6857]]}}, "notes_on_the_results": {"notes": ["Its band edges weren't searched for again with spin–orbit coupling, so its gap with that may be too wide."]}, "run_times": {"relaxation_and_ground_state": ["The learned potential PET-OMat, first guess at the structure, which DFT may not use (12 atoms): 10 s on 4 vCPUs (AMD EPYC).", "r²SCAN+rVV10 single point, 5 runs (12 atoms, spin-polarised): from 47 s to 84 s (both of those: 36 k-points, light settings) on 4 vCPUs (Intel Xeon), summing to 5.5 min.", "r²SCAN+rVV10 single point, 8 runs (spin-polarised, light settings): from 10 s (12 atoms, 48 k-points) to 46 s (24 atoms, 18 k-points) on 16 vCPUs, summing to 3.9 min.", "r²SCAN+rVV10 relaxation, 2 runs (60 k-points, spin-polarised): 4.0 min (12 atoms, 11 steps) and 10 min (24 atoms, 5 steps) on 16 vCPUs (Intel Xeon).", "r²SCAN+rVV10 single point, 5 runs (spin-polarised): from 14 s (24 atoms, 24 k-points, light settings) to 5.8 min (24 atoms, 60 k-points) on 16 vCPUs, summing to 7.2 min.", "r²SCAN+rVV10 single point (12 atoms, 36 k-points, light settings): 14 s on 4 vCPUs (Intel Xeon).", "r²SCAN+rVV10 single point with band energies, 3 runs (24 atoms, spin-polarised): from 47 s (3×3×3 k-mesh, bands at 14 k-points) to 3.9 min (60 k-points, bands at 151 k-points) on 16 vCPUs (Intel Xeon), summing to 6.7 min.", "r²SCAN+rVV10+SOC single point with band energies (24 atoms, 3×3×3 k-mesh, bands at 14 k-points): 5.0 min on 16 vCPUs (Intel Xeon).", "Together these used 10 vCPU-hours."]}}